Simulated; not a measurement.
{"formula": "PtCu5Zn4", "space_group": "C2/m", "property": "electric field gradients and quadrupole couplings", "method": {"name": "r²SCAN", "program": "dft", "known_error": "These runs use's own PAW data, which differ from the ground state's."}, "notes": ["The gradients are for atoms at rest. Vzz is the tensor's principal value of largest size. A coupling is the size of eQVzz/h, for the isotope's tabulated quadrupole moment Q (Stone, IAEA, INDC(NDS)-0833, 2021). A site's number counts its element's sites in the structure's order.", "Spin–orbit coupling is left out, which can move the gradients at and beside Pt. In our tests it moved some heavy elements' by next to nothing, and Bi's in Bi₂Se₃ by over half.", "We haven't compared a gradient at Pt with measurement, so the known error doesn't cover it."], "structure": {"cell": {"a": 13.401, "b": 3.736, "c": 5.214, "beta": 103.94}, "sites": [["Pt", "2a", 0, 0, 0], ["Cu", "2c", 0, 0, 0.5], ["Cu", "4i", 0.2003, 0, 0.6006], ["Cu", "4i", 0.3959, 0, 0.2027], ["Zn", "4i", 0.2007, 0, 0.1008], ["Zn", "4i", 0.4018, 0, 0.6898]], "relaxed_in": "r²SCAN", "starting_structure": "a calculated one from the Alexandria database"}, "values": {"sites": {"Pt": {"Vzz_1e21_V_per_m2": -9.36, "asymmetry": 0.43, "Vzz_axis": "at 31° to its shortest bond (to Cu)"}, "Cu1": {"Vzz_1e21_V_per_m2": -3.56, "asymmetry": 0.36, "isotope": "63Cu", "quadrupole_coupling_size_MHz": 18.9, "highest_NQR_line_MHz": 9.67}, "Cu2": {"Vzz_1e21_V_per_m2": 1.68, "asymmetry": 0.08, "isotope": "63Cu", "quadrupole_coupling_size_MHz": 8.95, "highest_NQR_line_MHz": 4.48}, "Cu3": {"Vzz_1e21_V_per_m2": 2.7, "asymmetry": 0.31, "isotope": "63Cu", "quadrupole_coupling_size_MHz": 14.4, "highest_NQR_line_MHz": 7.31}, "Zn1": {"Vzz_1e21_V_per_m2": -3.0, "asymmetry": 0.18, "isotope": "67Zn", "quadrupole_coupling_size_MHz": 8.84, "highest_NQR_line_MHz": 2.64}, "Zn2": {"Vzz_1e21_V_per_m2": 2.47, "asymmetry": 0.13, "isotope": "67Zn", "quadrupole_coupling_size_MHz": 7.3, "highest_NQR_line_MHz": 2.18}}}, "ground_state": {"method": "r²SCAN", "program": "dft", "energy_above_hull_meV_per_atom": 23, "magnetic_order": "none"}, "notes_on_the_results": {"notes": ["By Löwdin's projections in the DFT code, Pt's d orbitals hold 9.35 electrons, and dxy + dx²−y² − (dxz + dyz)/2 − dz² is +0.01, with z along the axis of Vzz. These counts move charge from anions to cations, so they compare only between sites with like neighbours, and to about 0.03 electron. A positive imbalance makes Vzz more positive, but uneven p orbitals, which aren't counted, often outweigh it.", "The gradient at Pt is what is left of large parts that cancel.", "At Cu1, Cu2, Cu3, Zn1 and Zn2, a coarser mesh of k-points may change the gradient by up to a quarter, or by 0.04 × 10²¹ V/m² where it is small."]}, "run_times": {"this_property": ["r²SCAN single point with electric field gradients (10 atoms, 3,600 k-points): 73 s on 16 vCPUs (Intel Xeon).", "r²SCAN single point with electric field gradients on a coarser k-mesh as a check (10 atoms, 1,600 k-points): 1.9 min on 4 vCPUs (Intel Xeon).", "r²SCAN single point (10 atoms, 768 k-points): 35 s on 16 vCPUs (Intel Xeon).", "Together these used 36 vCPU-minutes."]}}